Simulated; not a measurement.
{"formula": "La2AgAuSn2", "space_group": "P3m1", "property": "plasma frequency and Fermi velocity", "method": {"name": "r²SCAN", "program": "The DFT code and BoltzTraP2 26.3.1", "known_error": "In our tests on 28 metals, its plasma frequencies missed the measured ones by 13% in the median and were mostly too high, most of all in the magnets Fe and FeSn, at 1.7 and 2.6 times the measured."}, "notes": ["BoltzTraP2 interpolated the bands from 1102 irreducible k-points. The sums over the Fermi surface are at 300 K, without spin–orbit coupling. The plasma frequency is Drude's, unscreened. All electrons are taken to have one mean free path λ, which isn't calculated. Correlations that make electrons heavier are left out."], "caution": "Some of these results are doubtful; see the notes after them.", "structure": {"cell": {"a": 4.791, "c": 8.016}, "sites": [["La", "1a", 0, 0, 0], ["La", "1a", 0, 0, 0.4965], ["Ag", "1b", "1/3", "2/3", 0.7061], ["Au", "1c", "2/3", "1/3", 0.2026], ["Sn", "1b", "1/3", "2/3", 0.2776], ["Sn", "1c", "2/3", "1/3", 0.7755]], "relaxed_in": "r²SCAN", "starting_structure": "a calculated one from the Open Quantum Materials Database"}, "values": {"plasma_frequency_eV": 0.82, "rms_fermi_velocity_1e5_m_per_s": 3.02, "resistivity_times_mean_free_path_1e-16_ohm_m2": 314, "lowest_plasma_frequency_eV": 0.5, "highest_plasma_frequency_eV": 0.94, "resistivity_times_mean_free_path_along_best_axis_1e-16_ohm_m2": 254, "resistivity_times_mean_free_path_along_worst_axis_1e-16_ohm_m2": 593}, "ground_state": {"method": "r²SCAN", "program": "dft", "energy_above_hull_meV_per_atom": 1, "magnetic_order": "none"}, "notes_on_the_results": {"notes": ["The plasma frequency is 0.94 eV in the ab plane and 0.50 along c, with a root mean square of 0.82. On their own k-mesh, these sums have 0.074 states per eV and atom at the Fermi level.", "The resistivity times λ is 254 × 10⁻¹⁶ Ω m² in the ab plane and 593 along c, with a harmonic mean of 314.", "In this method it has few carriers, whose number rests on a slight overlap of the bands, so these figures are only rough."]}, "run_times": {"this_property": ["r²SCAN single point with band energies, 2 runs (6 atoms, 320 k-points): 20 s (bands at 69 k-points) and 28 s (bands at 161 k-points) on 4 vCPUs (AMD EPYC).", "r²SCAN single point with band energies, 5 runs (6 atoms, 320 k-points): from 12 s (bands at 419 k-points) to 26 s (bands at 1,102 k-points) on 16 vCPUs (AMD EPYC), summing to 85 s.", "BoltzTraP2, band interpolation and Boltzmann transport, 4 runs (6 atoms, 5 bands): from 3 s (69 irreducible k-points) to 10 s (1,102 irreducible k-points) on 4 vCPUs (AMD EPYC), summing to 19 s.", "Together these used 27 vCPU-minutes."]}}